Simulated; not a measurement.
{"formula": "SrLaGaO4", "space_group": "I4mm", "property": "point defect", "of": {"defect": "Zr on La's site"}, "method": {"name": "DD-RSH-CAM supercell at one k-point, with the atoms held where r²SCAN left them after a search in PBEsol, and corrected for its size", "program": "VASP 6.6.1, with our DFT code for the band gap and the permittivities, and pydefect 0.10.1 for the correction", "known_error": "Seventeen donors' levels were 0.19 eV from measured ones on average, but the six deeper than 0.1 eV were 0.4 off and the worst 1.7."}, "notes": ["Charges from +1 to −1 were calculated, in a supercell of 63 atoms whose images lie 10.3 Å apart. There, at one mean-value k-point, away from Γ, VASP relaxed twelve defect structures with PBEsol, and then, with r²SCAN, the best at each charge that the defect held. A relaxation stops, often at its first step in the second functional, once it is predicted to gain under 4 meV more in the first or 8 meV in the second, and that gain is counted. One that runs out of steps may have up to 50 meV left. The size correction (after Kumagai and Oba) uses a static permittivity of 21 to 29 by axis.", "VASP then ran DD-RSH-CAM on four of the defect's structures and on the perfect cell, with the atoms held. Those are the states that were stable in r²SCAN or might become so, with any other spin that lay lowest in PBEsol but that neither of the two could hold, and the hybrid hasn't tested any other charge. The valence-band top is the perfect cell's highest level, moved by r²SCAN's step from its k-point to the true top, and the gap of 5.9 eV is DD-RSH-CAM's by our DFT code. DD-RSH-CAM's share of exact exchange falls from 100% at short range to 24% at long range, which is the inverse of the crystal's electronic permittivity, and is half way between at 0.3 Å.", "Where Zr has a partly filled d or f shell, its levels are less sure, since its structures and spins come from semilocal functionals, and a hybrid too can misplace such a shell. Much of the conduction-band bottom lies on La, whose 4f levels r²SCAN misplaces, so the defect's levels are less sure than usual.", "Only the nearest neighbours are listed, so longer bonds may be left out.", "In our tests on nine oxides of Zn, Cd or main-group metals, DD-RSH-CAM's gap was always wider than the measured one, by 0.7 eV on average. So this gap may be too wide, and levels may lie nearer one edge or both than is given.", "The remaining notes are on the crystal's structure and ground state.", "The gap in r²SCAN is typically 20 to 30% too narrow, by our tests."], "caution": "Some of these results are doubtful; see the notes after them.", "structure": {"cell": {"a": 3.849, "c": 12.575}, "sites": [["Sr", "2a", 0, 0, 0], ["La", "2a", 0, 0, 0.2836], ["Ga", "2a", 0, 0, 0.6353], ["O", "2a", 0, 0, 0.4739], ["O", "2a", 0, 0, 0.8068], ["O", "4b", 0, 0.5, 0.147]], "relaxed_in": "r²SCAN", "starting_structure": "a calculated one from the Materials Project"}, "values": {"host_band_gap_eV": 5.92, "stable_charges": [1, 0], "further_charges_may_be_stable": true, "transition_levels": [{"charges": "+1/0", "above_valence_band_eV": 5.39, "below_conduction_band_eV": 0.53}]}, "ground_state": {"method": "r²SCAN", "program": "our DFT code", "energy_above_hull_meV_per_atom": 0, "magnetic_order": "none"}, "notes_on_the_results": {"notes": ["As the Fermi level rises through the gap, the defect's charge goes from +1 to 0. (+1/0) lies 5.39 eV above the valence-band top and 0.53 eV below the conduction-band bottom. No negative state was found to be stable in the gap (but no starting structure put a second electron into the first one's distortion).", "Counting from the valence-band top, the study from r²SCAN's energies, in HSE06's gap of 4.8 eV, has (+1/0) at 4.23 eV. That puts (+1/0) 0.56 eV below HSE06's conduction-band bottom. That study's energy at a charge of 0 isn't plain r²SCAN's, whose self-interaction tends to spread a carrier. The trapped electron's energy is taken from its orbital, as calculated in the same structure without that carrier.", "At a charge of +1, it has 7 O at 1.98 to 2.43 Å, where La had 9 O at 2.39 to 2.74 Å (of which 2 O are now 3.29 Å away), and lies 0.3 Å off the site. At a charge of 0, with one unpaired electron and 81% of the atoms' spin on one Zr, it has 6 O at 1.99 to 2.38 Å, where La had 9 O at 2.39 to 2.74 Å (of which 3 O are now 3.21 to 3.43 Å away), and lies 0.6 Å off the site.", "At a charge of +1, DD-RSH-CAM leaves a force of 0.8 eV/Å, net of any in the perfect cell, on an atom, so that state might gain up to some tenths of an eV by relaxing. With self-interaction taken out, the study in r²SCAN traps an electron 0.56 eV from the conduction-band bottom, at a charge of 0. Methods can differ by half an eV or more on such a carrier, even on one structure."]}, "run_times": {"this_property": ["Our DFT code, r²SCAN DFPT permittivity and Born charges with their ground state (7 atoms, 100 k-points, further k-points of its own for the field's response): 19 s on 4 vCPUs (AMD EPYC).", "Our DFT code, RPA@r²SCAN dielectric matrix at one q-point with its ground state (7 atoms, 9 k-points, 836 empty bands, 150 eV screening cutoff): 17 s on 4 vCPUs (Intel Xeon).", "Our DFT code, DD-RSH-CAM single point (7 atoms, 75 k-points): 23 s on 16 vCPUs (Intel Xeon).", "Our DFT code, DD-RSH-CAM's screened stand-in single point with band energies (7 atoms, 75 k-points, bands at 4 k-points): 34 s on 16 vCPUs (Intel Xeon).", "Our DFT code, r²SCAN single point (7 atoms, 100 k-points): 5 s on 4 vCPUs (Intel Xeon).", "Our DFT code, HSE06 single point with band energies (7 atoms, 75 k-points, bands at 4 k-points): 23 s on 16 vCPUs (Intel Xeon).", "Our DFT code, r²SCAN single point with band energies (7 atoms, 243 k-points, bands at 4 k-points): 5 s on 4 vCPUs (Intel Xeon).", "Our DFT code, r²SCAN DFPT Γ-point phonons, permittivity and Born charges with their ground state (7 atoms, 100 k-points, further k-points of its own for the field's response): 29 s on 4 vCPUs (AMD EPYC).", "pydefect, finite-size charge corrections, 20 runs: 2 to 3 s each on 4 vCPUs, summing to 48 s.", "Its runs, timed or not, include those on the perfect crystal, and the semilocal search for the defect's structures."]}}